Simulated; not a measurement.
{"formula": "C18H14Cl4N2O6", "space_group": "P-1", "property": "orbital make-up of the electronic states", "method": {"name": "r²SCAN+rVV10, with Löwdin's projections of the states", "program": "our DFT code", "known_error": "In our tests on 61 crystals, our DFT code and VASP agreed within 0.05 eV on a centre and 1 point on a share nine times in ten, but another choice of orbitals often changes a share by 10 to 60% of itself, and typically moves a centre by 0.1 eV, or by 0.3 for an early metal's d and 0.7 for a metal's p."}, "notes": ["Our DFT code projects the states on free atoms' orbitals, made orthogonal by Löwdin's method, and our own script averages over energy, so counts and shares are approximate.", "A shell's centre is the mean energy of the middle 80% of its filled states, over all its element's atoms, and its marks are the means around their 10% and 90% points. Its count includes its share of the bonds, so a formally empty shell has one too.", "Energies are from the valence-band top, and states are counted down to −12 eV. A shell may have gaps between its marks, so its centre is a mean and needn't be a level. Weight in a distant band can pull a mark far out, and the centre too.", "The shares of the highest filled and the lowest empty state are means over any states that are degenerate with them. Those within 0.3 eV can differ, since a flatter band nearby can outweigh that state.", "The rest of the states lies in shells that aren't named, such as most elements' outer s, or in no orbital, as between the atoms.", "The remaining notes are on the crystal's structure and ground state.", "In a crystal of molecules, the gap in r²SCAN+rVV10 was typically 35 to 45% narrower than by G₀W₀ in our tests."], "caution": "Some of these results are doubtful; see the notes after them.", "values": {"filled_shells": {"C 2p": {"electrons_per_atom": 2.6, "centre_eV": -5.27, "lower_mark_eV": -9.7, "upper_mark_eV": -1.3}, "H 1s": {"electrons_per_atom": 0.6, "centre_eV": -6.46, "lower_mark_eV": -10.0, "upper_mark_eV": -3.8}, "O 2p": {"electrons_per_atom": 4.8, "centre_eV": -2.97, "lower_mark_eV": -7.0, "upper_mark_eV": -0.7}, "N 2p": {"electrons_per_atom": 3.4, "centre_eV": -6.64, "lower_mark_eV": -11.0, "upper_mark_eV": -2.5}, "Cl 3p": {"electrons_per_atom": 5.0, "centre_eV": -3.14, "lower_mark_eV": -6.4, "upper_mark_eV": -1.3}}, "shares_within_0.3_eV_of_the_valence_band_top_percent": {"C 2p": 45, "O 2p": 27, "Cl 3p": 26, "the rest": 1}, "shares_within_0.3_eV_of_the_conduction_band_bottom_percent": {"C 2p": 72, "N 2p": 24, "the rest": 3}, "shares_of_the_highest_filled_state_percent": {"C 2p": 56, "Cl 3p": 41, "O 2p": 1, "the rest": 1}, "shares_of_the_lowest_empty_state_percent": {"C 2p": 73, "N 2p": 24, "the rest": 3}}, "structure": {"cell": {"a": 6.144, "b": 9.159, "c": 9.776, "alpha": 63.64, "beta": 89.06, "gamma": 75.37}, "sites": [["C", "2i", 0.0767, 0.1375, 0.4811], ["C", "2i", 0.0829, 0.4824, 0.9496], ["C", "2i", 0.0943, 0.9026, 0.4259], ["C", "2i", 0.1121, 0.3382, 0.9273], ["C", "2i", 0.1711, 0.0404, 0.4072], ["C", "2i", 0.1996, 0.7973, 0.346], ["C", "2i", 0.2164, 0.5922, 0.8739], ["C", "2i", 0.2655, 0.3097, 0.8313], ["C", "2i", 0.3639, 0.5586, 0.7773], ["H", "2i", 0.0171, 0.2468, 0.9828], ["H", "2i", 0.1269, 0.989, 0.8705], ["H", "2i", 0.2101, 0.7042, 0.8882], ["H", "2i", 0.2968, 0.199, 0.8119], ["H", "2i", 0.2504, 0.8755, 0.0326], ["H", "2i", 0.4666, 0.6408, 0.7123], ["H", "2i", 0.4965, 0.3967, 0.6798], ["O", "2i", 0.1247, 0.8512, 0.2089], ["O", "2i", 0.2677, 0.9012, 0.9257], ["O", "2i", 0.3547, 0.6663, 0.424], ["N", "2i", 0.3842, 0.4204, 0.7576], ["Cl", "2i", 0.1691, 0.3087, 0.4595], ["Cl", "2i", 0.3827, 0.087, 0.2906]], "relaxed_in": "r²SCAN+rVV10", "starting_structure": "a measured one from the Crystallography Open Database"}, "ground_state": {"method": "r²SCAN+rVV10", "program": "our DFT code", "energy_above_hull_meV_per_atom": 252, "magnetic_order": "none"}, "notes_on_the_results": {"notes": ["What a shell has below the lowest energy that is counted, as in the 2s bands of N, O and F, is left out, so its count can be short. That limit may run through a band here, so the marks and centres of N 2p may depend on it.", "The remaining notes are on the crystal's structure and ground state.", "Its volume ends 5% smaller than in the measured structure from which it began. The calculation leaves out thermal and zero-point expansion."]}, "run_times": {"this_property": ["Our DFT code, r²SCAN+rVV10 single point with density of states (44 atoms, 60 k-points, 490-point k-mesh for the density of states): 82 s on 16 vCPUs (AMD EPYC)."]}}